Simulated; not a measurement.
{"formula": "Hf3Zr3Sn2", "space_group": "Pmmm", "property": "Mössbauer parameters", "of": {"nucleus": "119Sn"}, "method": {"name": "r²SCAN", "program": "dft", "known_error": "In our tests its isomer shifts missed 27 measured ones by 0.12 mm/s on average, and its splittings were typically a quarter off, and too large for tin(II)."}, "notes": ["The parameters are for atoms at rest. Velocities are for the γ ray of 23.87 keV. The splitting has the sign of eQVzz, for the excited level's tabulated quadrupole moment Q of −132 mb (Stone, IAEA, INDC(NDS)-0833, 2021).", "The isomer shift is against CaSnO₃ or SnO₂, from the density at the nucleus by a straight line that is fitted to the measured shifts of 27 sites. How well it ranks similar crystals hasn't been tested.", "Spin–orbit coupling is left out, which can move the gradients at and beside Hf and Sn. In our tests it moved some heavy elements' by next to nothing, and Bi's in Bi₂Se₃ by over half.", "Where the asymmetry is near 1, the signs and Vzz's axis say little."], "structure": {"cell": {"a": 4.412, "b": 4.436, "c": 8.96}, "sites": [["Hf", "1a", 0, 0, 0], ["Hf", "2r", 0, 0.5, 0.2483], ["Zr", "1c", 0, 0, 0.5], ["Zr", "1f", 0.5, 0.5, 0], ["Zr", "1h", 0.5, 0.5, 0.5], ["Sn", "2s", 0.5, 0, 0.2486]], "relaxed_in": "r²SCAN", "starting_structure": "a calculated one from the Alexandria database"}, "values": {"sites": {"Sn": {"isomer_shift_mm_per_s": 1.41, "quadrupole_splitting_mm_per_s": 0.11, "Vzz_1e21_V_per_m2": -1.17, "asymmetry": 0.93, "Vzz_axis": "along c"}}}, "ground_state": {"method": "r²SCAN", "program": "dft", "energy_above_hull_meV_per_atom": 85, "magnetic_order": "none"}, "notes_on_the_results": {"notes": ["By Löwdin's projections, Sn's valence shell holds 1.26 s and 3.21 p electrons, of which the p orbital along the axis of Vzz holds 1.08 electrons, and the two across it 1.07 each on average. These counts move charge from anions to cations, so they compare only between sites with like neighbours, and to about 0.03 electron. In our tests an imbalance of under 0.2 electron followed the gradient poorly. In a few test crystals an s electron was worth about +3.6 mm/s of shift, and a p electron −0.4."]}, "run_times": {"this_property": ["r²SCAN single point with electric field gradients, 2 runs (8 atoms): 12 s (1,000 k-points) and 41 s (2,352 k-points) on 16 vCPUs.", "r²SCAN single point (8 atoms, 512 k-points): 36 s on 4 vCPUs (AMD EPYC).", "Together these used 17 vCPU-minutes."]}}